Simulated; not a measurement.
{"formula": "TaNbGe", "space_group": "Fmmm", "property": "orbital make-up of the electronic states", "method": {"name": "r²SCAN, with Löwdin's projections of the states", "program": "our DFT code", "known_error": "In our tests on 61 crystals, our DFT code and VASP agreed within 0.05 eV on a centre and 1 point on a share nine times in ten, but another choice of orbitals often changes a share by 10 to 60% of itself, and typically moves a centre by 0.1 eV, or by 0.3 for an early metal's d and 0.7 for a metal's p."}, "notes": ["Our DFT code projects the states on free atoms' orbitals, made orthogonal by Löwdin's method, and our own script averages over energy, so counts and shares are approximate.", "A shell's centre is the mean energy of the middle 80% of its filled states, over all its element's atoms, and its marks are the means around their 10% and 90% points. Its count includes its share of the bonds, so a formally empty shell has one too.", "Energies are from the Fermi level, and states are counted down to −17 eV. A shell may have gaps between its marks, so its centre is a mean and needn't be a level. Weight in a distant band can pull a mark far out, and the centre too.", "Densities of states are of both spins, and are converged to about 5%, except beside narrow peaks and in dips. Those at the Fermi level are averaged over about 0.1 eV, so beside a steep edge they take in its tail.", "The rest of the states lies in shells that aren't named, such as most elements' outer s, or in no orbital, as between the atoms. Most metals' empty p shells aren't projected on, so their neighbours' counts and shares take in part of that weight.", "These states are calculated without spin–orbit coupling, which would split Ta 5d."], "caution": "The crystal's structure or ground state is in some doubt; see the notes after the results.", "structure": {"cell": {"a": 5.277, "b": 8.75, "c": 8.776}, "sites": [["Ta", "8i", 0, 0, 0.16], ["Nb", "8h", 0, 0.3397, 0], ["Ge", "8f", 0.25, 0.25, 0.25]], "relaxed_in": "r²SCAN", "starting_structure": "a calculated one from the Alexandria database"}, "values": {"filled_shells": {"Ta 5d": {"electrons_per_atom": 4.0, "centre_eV": -2.45, "lower_mark_eV": -5.7, "upper_mark_eV": -0.6}, "Nb 4d": {"electrons_per_atom": 4.3, "centre_eV": -2.41, "lower_mark_eV": -5.6, "upper_mark_eV": -0.5}, "Ge 4s": {"electrons_per_atom": 1.2, "centre_eV": -10.12, "lower_mark_eV": -12.1, "upper_mark_eV": -5.3}, "Ge 4p": {"electrons_per_atom": 2.9, "centre_eV": -4.32, "lower_mark_eV": -7.8, "upper_mark_eV": -2.2}}, "states_at_the_fermi_level_per_eV_per_atom": 0.63, "mean_states_per_eV_per_atom_in_ranges_from_the_fermi_level": {"−1.5 to 0 eV": 0.51, "−0.3 to 0 eV": 0.58, "0 to 0.3 eV": 0.64, "0 to 1.5 eV": 0.65}, "shares_at_the_fermi_level_percent": {"Nb 4d": 48, "Ta 5d": 39, "Ge 4p": 4, "the rest": 9}, "states_at_the_fermi_level_per_eV_per_atom_of_its_element": {"Ta 5d": 0.73, "Nb 4d": 0.9, "Ge 4s": 0.009, "Ge 4p": 0.066}}, "ground_state": {"method": "r²SCAN", "program": "our DFT code", "energy_above_hull_meV_per_atom": 90, "magnetic_order": "none"}, "notes_on_the_results": {"notes": ["Within 1.5 eV of the Fermi level the density of states, per eV and atom and averaged over about 0.1 eV, is highest (0.82) at +0.35 eV. Within 1.5 eV of the Fermi level it is lowest (0.34) at −1.00 eV.", "The remaining notes are on the crystal's structure and ground state.", "The crystal lies 90 meV per atom above another structure of this formula, one built by analogy with a form of NbPtGe, in space group Pnma."]}, "run_times": {"this_property": ["Our DFT code, r²SCAN single point with density of states (6 atoms, 9×9×9 k-mesh, 16×16×16 k-mesh for the density of states): 29 s on 16 vCPUs (Intel Xeon)."]}}